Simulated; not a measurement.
{"formula": "Zr4AgAuN2", "space_group": "Amm2", "property": "orbital make-up of the electronic states", "method": {"name": "r²SCAN, with Löwdin's projections of the states", "program": "our DFT code", "known_error": "In our tests on 61 crystals, our DFT code and VASP agreed within 0.05 eV on a centre and 1 point on a share nine times in ten, but another choice of orbitals often changes a share by 10 to 60% of itself, and typically moves a centre by 0.1 eV, or by 0.3 for an early metal's d and 0.7 for a metal's p."}, "notes": ["Our DFT code projects the states on free atoms' orbitals, made orthogonal by Löwdin's method, and our own script averages over energy, so counts and shares are approximate.", "A shell's centre is the mean energy of the middle 80% of its filled states, over all its element's atoms, and its marks are the means around their 10% and 90% points. Its count includes its share of the bonds, so a formally empty shell has one too.", "What a shell has below the lowest energy that is counted, as in the 2s bands of N, O and F, is left out, so its count can be short.", "Energies are from the Fermi level, and states are counted down to −12 eV. A shell may have gaps between its marks, so its centre is a mean and needn't be a level. Weight in a distant band can pull a mark far out, and the centre too.", "Densities of states are of both spins, and are converged to about 5%, except beside narrow peaks and in dips. Those at the Fermi level are averaged over about 0.1 eV, so beside a steep edge they take in its tail.", "The rest of the states lies in shells that aren't named, such as most elements' outer s, or in no orbital, as between the atoms. Most metals' empty p shells aren't projected on, so their neighbours' counts and shares take in part of that weight.", "These states are calculated without spin–orbit coupling, which would split Au 5d."], "values": {"filled_shells": {"Zr 4d": {"electrons_per_atom": 2.8, "centre_eV": -2.74, "lower_mark_eV": -6.0, "upper_mark_eV": -0.5}, "Ag 4d": {"electrons_per_atom": 9.7, "centre_eV": -5.24, "lower_mark_eV": -6.2, "upper_mark_eV": -4.0}, "Au 5d": {"electrons_per_atom": 9.5, "centre_eV": -4.92, "lower_mark_eV": -6.1, "upper_mark_eV": -3.7}, "N 2p": {"electrons_per_atom": 4.1, "centre_eV": -5.16, "lower_mark_eV": -6.3, "upper_mark_eV": -3.9}}, "states_at_the_fermi_level_per_eV_per_atom": 0.29, "mean_states_per_eV_per_atom_in_ranges_from_the_fermi_level": {"−1.5 to 0 eV": 0.56, "−0.3 to 0 eV": 0.32, "0 to 0.3 eV": 0.32, "0 to 1.5 eV": 0.51}, "shares_at_the_fermi_level_percent": {"Zr 4d": 72, "N 2p": 4, "Au 5d": 2, "Ag 4d": 1, "the rest": 20}, "states_at_the_fermi_level_per_eV_per_atom_of_its_element": {"Zr 4d": 0.42, "Ag 4d": 0.034, "Au 5d": 0.05, "N 2p": 0.05}}, "structure": {"cell": {"a": 4.579, "b": 3.259, "c": 17.264}, "sites": [["Zr", "2a", 0, 0, 0], ["Zr", "2a", 0, 0, 0.1797], ["Zr", "2b", 0.5, 0, 0.3945], ["Zr", "2b", 0.5, 0, 0.5753], ["Ag", "2a", 0, 0, 0.8321], ["Au", "2b", 0.5, 0, 0.7431], ["N", "2a", 0, 0, 0.59], ["N", "2b", 0.5, 0, 0.9842]], "relaxed_in": "r²SCAN", "starting_structure": "a calculated one from the Open Quantum Materials Database"}, "ground_state": {"method": "r²SCAN", "program": "our DFT code", "energy_above_hull_meV_per_atom": 17, "magnetic_order": "none"}, "notes_on_the_results": {"notes": ["Within 1.5 eV of the Fermi level the density of states, per eV and atom and averaged over about 0.1 eV, is highest (0.81) at −0.60 eV. It stays above half of that from −1.43 to −0.28 eV. Within 1.5 eV of the Fermi level it is lowest (0.28) at +0.10 eV."]}, "run_times": {"this_property": ["Our DFT code, r²SCAN single point with density of states (8 atoms, 968 k-points, 5,600-point k-mesh for the density of states): 80 s on 16 vCPUs (AMD EPYC)."]}}